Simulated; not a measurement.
{"formula": "PbZrO3", "space_group": "Pbam", "property": "point defect", "of": {"defect": "Al on Zr's site"}, "method": {"name": "HSE06 supercell at one k-point, with the atoms relaxed from where r²SCAN left them after a search in PBEsol, and corrected for its size, with r²SCAN's changes of energy in a larger supercell of 160 atoms", "program": "VASP 6.6.1, with our DFT code for the band gap and the permittivities, and pydefect 0.10.1 for the correction", "known_error": "Only two deep acceptors' levels were checked, which were 0.06 and 0.13 eV deeper than measured; it binds localised holes less deeply than our study in r²SCAN, by up to 2 eV in the widest gaps; those tests had no larger supercell and no relaxation in the hybrid."}, "notes": ["Charges from +1 to −1 were calculated, in a supercell of 80 atoms whose images lie 10.1 Å apart. There, at one mean-value k-point, away from Γ, VASP relaxed 28 defect structures with PBEsol, and then, with r²SCAN, the best at each charge that the defect held. A relaxation stops, often at its first step in the second functional, once it is predicted to gain under 4 meV more in the first or 8 meV in the second, and that gain is counted. One that runs out of steps may have up to 50 meV left. The size correction (after Kumagai and Oba) uses a static permittivity of 45 to 153 by axis.", "This Al has no valence electron left to give once the defect's charge is −1, so at +1 the further holes are on the host's atoms. Only the nearest neighbours are listed, so longer bonds may be left out.", "In such a compound of Pb, HSE06's gap may be too wide as well as too narrow, and the levels' depths err with it.", "The remaining notes are on the crystal's structure and ground state.", "The gap in r²SCAN is typically 20 to 30% too narrow, by our tests.", "With spin–orbit coupling a gap in r²SCAN is usually too narrow, so it needn't be nearer the real one than the gap without."], "caution": "Some of these results are doubtful; see the notes after them.", "values": {"host_band_gap_eV": 3.89, "stable_charges": null, "transition_levels": [{"charges": "+1/-1", "above_valence_band_eV": null, "below_conduction_band_eV": null}]}, "structure": {"cell": {"a": 5.917, "b": 11.825, "c": 8.221}, "sites": [["Pb", "4g", 0.2027, 0.1302, 0], ["Pb", "4h", 0.1936, 0.1243, 0.5], ["Zr", "8i", 0.2397, 0.3762, 0.2504], ["O", "4e", 0, 0, 0.2964], ["O", "4f", 0, 0.5, 0.269], ["O", "4g", 0.1987, 0.9031, 0], ["O", "4h", 0.2233, 0.8444, 0.5], ["O", "8i", 0.0328, 0.2383, 0.2205]], "relaxed_in": "r²SCAN", "starting_structure": "a measured one from the Crystallography Open Database"}, "ground_state": {"method": "r²SCAN", "program": "our DFT code", "energy_above_hull_meV_per_atom": 34, "magnetic_order": "none"}, "notes_on_the_results": {"notes": ["VASP then relaxed the perfect cell and four of the defect's structures in HSE06, on the same lattice. The perfect cell's atoms moved by up to 0.04 Å, which gained 0.05 eV, and the defect's structures were given the same moves beforehand. The valence-band top is the perfect cell's highest level, moved by r²SCAN's step from its k-point to the true top. The gap of 3.89 eV is HSE06's by our DFT code on r²SCAN's structure, plus the 0.03 eV by which relaxing widened it at the cell's k-point. These values leave out spin–orbit coupling, which narrows the ground state's gap by 0.29 eV.", "The study in r²SCAN has these doubts. At a charge of +1, but for the move of the valence-band top to HSE06's, holes are bound hardly more deeply than in the perfect crystal, if at all, and may lie on the host. So that charge isn't counted. The charge 0 misses being stable by 0.15 eV. But its hole is taken to move with the valence-band top from r²SCAN to HSE06, which adds 0.44 eV, while those at +1 aren't, in much the same structure. So it may be stable, and its energy and levels aren't settled. Whether a charge more positive than 0 is stable isn't known, since that turns on an energy that this method can't give. The hybrid started only from its structures, so a level beside a charge of +1 isn't settled here either.", "With r²SCAN, VASP also relaxed the states that are stable or nearly so in a larger supercell, of 160 atoms whose images lie 14.4 Å apart, and corrected them likewise. That changed their energies by −0.01 eV at +1, +0.01 eV at 0 and −0.02 eV at −1. HSE06 wasn't run in that cell, and its energies at those charges are given the same changes.", "As the Fermi level rises through the gap, the defect's charge seems to go from +1 to −1. (+1/−1) isn't settled, and came out 0.52 eV above the valence-band top and 3.37 eV below the conduction-band bottom. It takes more than one electron at once (negative U), and there the charge 0 lies 0.27 eV higher.", "Counting from the valence-band top, the study from r²SCAN's energies, in HSE06's gap of 3.86 eV on r²SCAN's structure, has (+1/−1) at 0.54 eV. Not all of that study's levels are settled.", "At a charge of −1, it has 6 O at 1.90 to 2.22 Å, where Zr had 6 O at 2.04 to 2.22 Å. At a charge of +1, it has 6 O at 1.84 to 2.42 Å, where Zr had 6 O at 2.04 to 2.22 Å.", "The defect's own relaxation in HSE06 gained 0.06 eV at +1, 0.04 eV at 0 and 0.03 eV at −1.", "The following capture's numbers are only for information, and aren't settled, since one of its two states isn't counted as stable. At a charge of 0 the defect can capture an electron from the conduction-band bottom, which frees 3.64 eV. The atoms then move, by 5.1 amu^½ Å in mass-weighted distance, and give 1.12 eV to phonons, so the emission peaks at 2.52 eV. Of that relaxation, 0.29 eV is the correction for the cell's size, mostly for the ions' polarisation beyond it. The motion and its forces are only those within the cell. By the forces that set off that motion, the phonons' mean energy is 51 meV, and so the Huang–Rhys factor is 22. That makes the band 0.56 eV wide at half its height in the cold, and 0.65 eV at 300 K. The two states' parabolas cross 1.4 eV up, which is the classical barrier to capture without light. Any error in HSE06's gap passes into these energies. This capture is at the level (0/−1), 0.25 eV above the valence-band top and 3.64 eV below the conduction-band bottom. That isn't among the levels above, since the state at a charge of 0 misses being stable by 0.27 eV where it comes nearest. In that state, with one unpaired electron and 83% of the atoms' spin on one Pb and three O, it has 6 O at 1.86 to 2.38 Å, where Zr had 6 O at 2.04 to 2.22 Å.", "The remaining notes are on the crystal's structure and ground state.", "The ground state's band edges weren't searched for again with spin–orbit coupling, so its gap with that may be too wide."]}, "run_times": {"this_property": ["Our DFT code, r²SCAN single point (40 atoms, 16 k-points): 17 s on 4 vCPUs (AMD EPYC).", "Our DFT code, HSE06 single point with band energies (40 atoms, 18 k-points, bands at 5 k-points): 3.3 min on 32 vCPUs (AMD EPYC).", "Our DFT code, r²SCAN single point with band energies (40 atoms, 32 k-points, bands at 4 k-points): 9 s on 16 vCPUs (AMD EPYC).", "Our DFT code, r²SCAN DFPT Γ-point phonons, permittivity and Born charges with their ground state (40 atoms, 16 k-points, further k-points of its own for the field's response): 2.6 min on 16 vCPUs (AMD EPYC).", "Our DFT code, r²SCAN DFPT Γ-point phonons with their ground state (40 atoms, 72 k-points): 5.9 min on 16 vCPUs (AMD EPYC).", "pydefect, finite-size charge corrections, 42 runs: 2 to 5 s each on 4 vCPUs, summing to 2.0 min.", "Its runs, timed or not, include those on the perfect crystal, and the semilocal search for the defect's structures."]}}